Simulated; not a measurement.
{"step": "CCHCHCHC* → CCHCHCC* + H*", "face": "RuAl(110)", "about": "Part of a network of reactions for the thermal atomic layer deposition of RuAl on itself. The slab was cut from the crystal at rev-vdW-DF2's lattice (a = 2.993 Å), and is 6.3 Å thick, with its lowest 50% of atoms held and Al and Ru outermost. In rev-vdW-DF2 its surface energy is 42% above that of the lowest face that was tried, (100), at chemical potentials midway between those of the film's equilibria with its two neighbouring solids. In rev-vdW-DF2's tests of this slab with Cl, CO and an adatom, a finer k-mesh than the energies' moved an energy of adsorption by up to 0.007 eV (0.4%), a wider cell (where the site was the same) by 0.01 eV (0.6%), and more held layers by 0.05 eV (2.7%), where the percentages are of those energies' mean size. The clean slab has no moment in rev-vdW-DF2, but r²SCAN+rVV10 has a magnetic state that is 1 meV an atom lower, which isn't used.", "method": "Plane-wave PAW DFT in our DFT code. rev-vdW-DF2 made the structures and vibrations, from starts that learned potentials proposed, and r²SCAN+rVV10, optB88-vdW and RPBE are single points on those structures. optB88-vdW is close kin to rev-vdW-DF2, so their agreement shows little, and RPBE has no dispersion, so it binds large fragments too weakly. A star marks what is adsorbed. Each fragment is alone in its cell on a clean face, where a film that grows is crowded and rough. Energies are electronic, with no zero-point energy unless they say so. The slab is Al32Ru32, with its lowest 32 atoms held, in a cell of 1.01 nm² by 25 Å, with a dipole correction. Its k-mesh is 2×2 shifted for structures and 3×3 for energies, which are extrapolated from a Gaussian smearing of 0.2 eV. Each energy had a search for lower electronic states. rev-vdW-DF2's also tested for a magnet, and the other methods have spin only where it found one. Wavenumbers are with the slab held still, so by the reduced mass the stretch of a bond to one of its atoms is too low, by up to about half where that atom is much the lighter. Reactants and products are each at their lowest found, and apart, from runs that aren't among those timed here. Atoms count as bonded within 1.22 times the sum of their covalent radii plus 0.1 Å, and hollows of different stacking aren't told apart.", "search": "The learned potential PET-MAD began 18 scans and 40 guesses with the bonds half made, and refined the lowest, which it also tried at 24 other places. Another learned potential climbed from 32 copies of the lowest tops. DFT tried 3 of the lowest paths, and a lower one may exist. Moves between sites and conformers are taken to be faster than the step. One calculator jumped between all these structures, which is the likely cause of any warning on its trajectory's energy.", "known_errors": ["Against 15 barriers of small molecules on Ru, Rh, Ir and NiAl, derived from measurements (three are those of functionals that match molecular beams, one of them RPBE), the mean absolute error was 0.41 eV (46% of the mean size) in rev-vdW-DF2, 0.50 (55%) in r²SCAN+rVV10, 0.35 (39%) in optB88-vdW and 0.16 (18%) in RPBE. On average rev-vdW-DF2 put the 7 from the gas 0.56 eV (77%) too low, the 5 splittings on the surface 0.29 eV (31%) too low and the 3 recombinations 0.28 eV (22%) too high. In rev-vdW-DF2, 29 differences between them of over 0.2 eV (0.87 on average) were 58% off, and 86% had the right sign. So rev-vdW-DF2 missed our pass mark (0.2 eV and 25%, with differences under 50% off and 85% right in sign). RPBE met it. Trends between faces are barely tested. No measured case had a halogen, a precursor or a large ligand, or was on Mo or a silicide.", "A random 162 steps were searched again on PET-MAD alone, about three times as hard and from another seed. In rev-vdW-DF2 its top was over 0.1 eV lower (about 14% of a typical barrier) in 24, and that much higher in 11. Only 10 of the lower ones were converged saddles that lead to the products, and those were at most 0.5 eV lower.", "As a test of the program alone, VASP made r²SCAN+rVV10 single points on the same structures for 1099 steps of smaller fragments without spin. Its barriers differed from our DFT code's by a mean 0.004 eV (0.6% of their mean size), and by at most 0.03."], "outcome": "The top is a saddle that was converged on DFT's forces, with a negative curvature along its mode. DFT relaxations from its two sides gave the structures before and after it. Those could stop at 0.05 eV/Å, so either may be a shelf and no true minimum.", "top_above_the_reactants_eV": {"rev-vdW-DF2": 1.29, "r²SCAN+rVV10": 1.18, "optB88-vdW": 1.42, "RPBE": 1.5, "range": "0.32 eV, 24% of their mean size (0.24 eV without RPBE)"}, "reaction_energy_eV": {"rev-vdW-DF2": 0.33, "r²SCAN+rVV10": 0.19, "optB88-vdW": 0.42, "RPBE": 0.56, "range": "0.37 eV, 99% of their mean size (0.23 eV without RPBE)", "signs": "agree"}, "rates": {"about": "By transition-state theory, at kT/h over the highest in free energy of the top and the two sides, with no tunnelling, diffusion or count of equivalent paths. Where two fragments meet, a constant is per site, and is to be multiplied by both coverages. The adsorbate's atoms vibrate harmonically on a rigid slab, with imaginary modes and those under 50 cm⁻¹ raised to that, which understates the entropy of what is loosely bound.", "°C": [200, 300, 400], "forward": {"rev-vdW-DF2_zero_point_change_to_the_top_eV": -0.2, "rev-vdW-DF2_prefactor_over_the_top_at_300_°C_per_s": "7.7e+12", "log10_rate_constant_per_s": {"rev-vdW-DF2": [1.2, 3.3, 4.8], "r²SCAN+rVV10": [2.3, 4.2, 5.6], "optB88-vdW": [-0.3, 2.1, 3.8], "RPBE": [-1.1, 1.4, 3.2], "range": [3.4, 2.8, 2.4], "range_without_RPBE": [2.6, 2.1, 1.8]}}, "backward": {"rev-vdW-DF2_zero_point_change_to_the_top_eV": -0.03, "rev-vdW-DF2_prefactor_over_the_top_at_300_°C_per_s": "1.6e+13", "log10_rate_constant_per_s": {"rev-vdW-DF2": [3.2, 5.0, 6.3], "r²SCAN+rVV10": [2.9, 4.7, 6.0], "optB88-vdW": [2.8, 4.6, 6.0], "RPBE": [3.4, 5.2, 6.4], "range": [0.6, 0.6, 0.4], "range_without_RPBE": [0.4, 0.4, 0.3]}}}, "in_rev-vdW-DF2": {"apart": {"CCHCHCHC*": "C to 1 Al and 2 Ru (×2)", "CCHCHCC*": "C to 1 Al and 2 Ru (×3)", "H*": "H to 2 Ru"}, "along_the_path": {"before": {"eV_against_the_top_on_the_structures_mesh": -0.67, "parting_C6–H7_Å": 1.1, "bonded": "C to 1 Al and 2 Ru (×2); C to 1 Ru (×2); C to 1 Al and 1 Ru"}, "top": {"eV_against_the_top_on_the_structures_mesh": 0.0, "parting_C6–H7_Å": 1.53, "bonded": "C to 1 Al and 2 Ru (×2); C to 1 Ru; C to 1 Al and 1 Ru; H to 1 Ru"}, "after": {"eV_against_the_top_on_the_structures_mesh": -0.73, "parting_C6–H7_Å": 2.9, "bonded": "C to 1 Al and 2 Ru (×2); C to 1 Ru; C to 1 Al and 1 Ru; H to 1 Al and 2 Ru"}}, "at_the_top": {"bonds_to_the_slab_Å": {"C1–Ru(s)": [1.93, 2.01], "C1–Al(s)": [2.16], "C2–Ru(s)": [2.37], "C6–Ru(s)": [2.21], "C6–Al(s)": [2.4], "H7–Ru(s)": [1.69], "C8–Ru(s)": [1.91, 2.15], "C8–Al(s)": [2.27]}, "own_bonds_Å": {"C1–C2": 1.43, "C2–H3": 1.1, "C2–C4": 1.43, "C4–H5": 1.1, "C4–C6": 1.41, "C6–C8": 1.36}, "bader_charge_e": -1.69, "bader_charges_e": {"C1": -0.79, "C2": -0.05, "H3": 0.06, "C4": -0.01, "H5": 0.07, "C6": -0.32, "H7": -0.06, "C8": -0.58}, "work_function_eV": {"clean": 4.91, "with_it": 4.56}, "d_band_centre_of_the_bonded_atoms_when_clean_eV": -0.83, "largest_move_of_a_slab_atom_Å": 0.21, "wavenumbers_cm-1": "795i 117 199 269 289 343 369 391 429 488 523 534 724 751 850 944 1134 1210 1348 1354 1474 1738 3013 3038", "structure_Å": "C1 0.00 0.00 1.26; C2 0.50 0.85 2.29; H3 1.16 0.40 3.04; C4 0.24 2.24 2.47; H5 0.90 2.74 3.19; C6 -0.70 3.10 1.86; H7 -1.99 2.34 1.54; C8 -0.68 4.38 1.39; Al(s) -1.35 0.91 -0.15; Ru(s) 1.38 0.88 0.09; Ru(s) -0.42 -1.49 0.11; Al(s) 0.65 3.34 -0.12; Ru(s) -2.09 3.31 0.16; Ru(s) -0.35 5.74 0.09"}}, "run_times": ["a search for a fragment's poses with the learned potential PET-MAD (72 atoms): 645 s on 16 vCPUs (Intel Xeon).", "a search for a step's saddles with the learned potential PET-MAD (72 atoms): 604 s on 16 vCPUs (Intel Xeon).", "rev-vdW-DF2 search for a saddle and its ends in our DFT code, with the learned potential PET-MAD choosing the steps, 2 runs (72 atoms): 565 to 615 s each on 16 vCPUs (AMD EPYC, Intel Xeon).", "rev-vdW-DF2 relaxation of a slab in our DFT code (64 atoms): 22 s on 16 vCPUs (AMD EPYC).", "rev-vdW-DF2 single point on a slab in our DFT code, with a search for lower electronic states, 3 runs (64 to 72 atoms): 15 to 615 s each on 16 vCPUs (AMD EPYC, Intel Xeon).", "r²SCAN+rVV10 single point on a slab in our DFT code, with a search for lower electronic states, 2 runs (64 to 72 atoms): 202 to 360 s each on 16 vCPUs (Intel Xeon).", "optB88-vdW single point on a slab in our DFT code, with a search for lower electronic states, 2 runs (64 to 72 atoms): 29 to 67 s each on 16 vCPUs (AMD EPYC, Intel Xeon).", "RPBE single point on a slab in our DFT code, with a search for lower electronic states, 2 runs (64 to 72 atoms): 24 to 34 s each on 16 vCPUs (AMD EPYC).", "searches for saddles and their ends with a learned potential, and not DFT (72 atoms): 19 s on one shared H100.", "rev-vdW-DF2 force constants of an adsorbate by finite differences in our DFT code, 2 runs (72 atoms): 253 to 1,241 s each on 16 vCPUs (AMD EPYC, Intel Xeon)."]}